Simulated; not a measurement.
{"formula": "NiFeF4", "space_group": "Pnc2", "property": "relaxed structure and formation energy", "method": {"name": "r²SCAN+U (U = 2.4 eV on Ni and 2.5 eV on Fe)", "program": "dft", "known_error": "On oxides and halides with a U in our tests, it missed measured formation enthalpies by 0.03 eV per atom and volumes by 1% on average. Its competing phases and elements may have used any of our builds. Put on one zero, their energies agreed within 0.13 meV per atom in nine of ten, but about one magnetic run in fifty ended in another state."}, "notes": ["A learned potential took the relaxation's first steps, and DFT finished it. No distortion of lower symmetry was looked for, except any that an order of spins or orbitals brings, so the crystal may be unstable against one.", "The hull is built from a list of measured and predicted phases of these elements, in the same method. Most of those were relaxed by a learned potential and then loosely by DFT, which in a few left the potential's cell as it was.", "The energies of the metals with a U, and of O₂, F₂ and Cl₂, each have a shift that is fitted to measured formation enthalpies.", "In our tests on fluorides of Cr and Co, the method favoured the metal's higher valence by about 0.2 eV per metal atom, which bears on the energy above the hull.", "A label such as F1 counts that element's sites, in the structure's order.", "The formation energy is relative to Ni's fitted energy, Fe's fitted energy and F₂'s fitted energy.", "In our tests on five chlorides and bromides, the gap in r²SCAN with a U was up to 1.5 eV too narrow. We have tested no fluoride, whose gap may be several eV too narrow.", "r²SCAN+U can choose the wrong magnetic order, or give one to a crystal that really has none."], "caution": "Some of these results are doubtful; see the notes after them.", "structure": {"cell": {"a": 5.28, "b": 4.678, "c": 5.623}, "sites": [["Ni", "2a", 0, 0, 0], ["Fe", "2b", 0.5, 0, 0.3046], ["F", "4c", 0.1608, 0.2384, 0.2615], ["F", "4c", 0.3244, 0.7233, 0.5277]], "relaxed_in": "r²SCAN+U (U = 2.4 eV on Ni and 2.5 eV on Fe)", "before_relaxation": {"source": "a calculated one from the Alexandria database", "space_group": "Pnc2", "cell": {"a": 5.329, "b": 4.729, "c": 5.703}, "sites": [["Ni", "2a", 0, 0, 0], ["Fe", "2b", 0.5, 0, 0.304], ["F", "4c", 0.1606, 0.2372, 0.2625], ["F", "4c", 0.3249, 0.723, 0.5281]]}}, "values": {"formation_energy_eV_per_atom": -2.404, "energy_above_hull_meV_per_atom": 19, "band_gap_eV": 2.93, "gap_is_direct": false, "least_direct_gap_eV": 2.97, "density_g_per_cm3": 4.56, "volume_Å3_per_atom": 11.57, "magnetic_order": "antiferromagnetic", "kind_of_order_is_decided_in_this_method": true, "net_moment_μB_per_formula_unit": 0.0, "dimensions_of_bonding": 3, "is_polar": true, "nearest_neighbours_Å": {"Ni–F": 2.0, "Fe–F": 2.03}, "neighbours": {"Ni": "6 F (2 at 2.00, 2 at 2.01 and 2 at 2.03 Å) [NiF₆ octahedron, angles 83 to 96°]", "Fe": "6 F (2 at 2.03, 2 at 2.09 and 2 at 2.12 Å) [FeF₆ octahedron, angles 79 to 104°]", "F1": "2 Ni at 2.00 and 2.03 Å and 1 Fe at 2.12 Å", "F2": "1 Ni at 2.01 Å and 2 Fe at 2.03 and 2.09 Å"}, "shortest_distances_of_other_pairs_Å": {"Ni–Fe": 3.15, "Ni–Ni": 3.66, "Fe–Fe": 3.66}, "lowest_mixture_of_other_formulas": [{"formula": "FeF2", "space_group": "P4_2/mnm", "share_of_atoms": 0.5, "formation_energy_eV_per_atom": -2.537, "structure_is_from": "the Materials Project"}, {"formula": "NiF2", "space_group": "P4_2/mnm", "share_of_atoms": 0.5, "formation_energy_eV_per_atom": -2.309, "structure_is_from": "the Materials Project"}], "energy_above_that_mixture_meV_per_atom": 19}, "notes_on_the_results": {"notes": ["Through its 6 F, Ni shares edges with 2 Fe, and corners with 4 Ni (Ni–F–Ni 130°) and 4 Fe. Through its 6 F, Fe shares edges with 2 Ni, and corners with 4 Ni and 4 Fe (Fe–F–Fe 125°).", "Another structure of this formula, one built by analogy with a form of NaMnF₄, in space group P2_1/c, lies 18 meV per atom below the crystal. That structure has a formation energy of −2.422 eV per atom and 11.7 Å³ per atom, and is listed with 12 atoms in its primitive cell. On its own mesh of k-points, that structure's gap is 3.0 eV in r²SCAN+U (a full calculation may find another magnetic order, and a gap that differs by about 1 eV).", "Occupations of the d shells' natural orbitals, out of 1 for each spin, with U = 2.5 eV on Fe and 2.4 eV on Ni: Ni, majority 1.00 × 5 and minority 1.00 × 3, 0.10 × 2; Fe, majority 1.00 × 4, 0.99 and minority 1.00, 0.08, 0.07, 0.03, 0.02.", "The electrons with a U may settle in several states, and this is the lowest that a search found in this cell.", "The band gap is indirect, from Γ to the zone-boundary point k = (0.5, 0.5, 0). The least direct gap lies at a point near k = (0.14, 0.36, 0.5). Here k is in the reciprocal axes of the conventional cell."]}, "run_times": {"relaxation_and_ground_state": ["The learned potential PET-OMat, first guess at the structure, which DFT may not use (12 atoms): 10 s on 4 vCPUs (Intel Xeon).", "r²SCAN+U single point, 22 runs: from 10 s (12 atoms, 72 k-points, light settings) to 40 s (12 atoms, 256 k-points, spin-polarised) on 4 vCPUs (AMD EPYC), summing to 7.8 min.", "r²SCAN+U single point, 8 runs (spin-polarised): from 13 s (24 atoms, 40 k-points, light settings) to 20 s (24 atoms, 45 k-points, light settings) on 16 vCPUs (AMD EPYC), summing to 2.2 min.", "r²SCAN+U search for the lowest filling of the orbitals, 2 runs (12 atoms, 3×3×3 k-mesh, spin-polarised, light settings): 19 to 95 s each on 4 vCPUs (AMD EPYC).", "r²SCAN+U relaxation (12 atoms, 72 k-points, spin-polarised, 5 steps): 14 s on 16 vCPUs (AMD EPYC).", "r²SCAN+U single point (12 atoms, 72 k-points, spin-polarised): 49 s on 4 vCPUs (AMD EPYC).", "r²SCAN+U single point with band energies, 2 runs (12 atoms, 256 k-points, spin-polarised): 16 s (bands at 35 k-points) and 30 s (bands at 165 k-points) on 16 vCPUs (AMD EPYC).", "Together these used 94 vCPU-minutes."]}}